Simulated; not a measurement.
{"step": "SiCl2I2* → SiCl2I* + I*", "face": "MnP-type RhSi(011)", "about": "Part of a network of reactions for the thermal atomic layer deposition of RhSi on itself. The slab was cut from the crystal at rev-vdW-DF2's lattice (a = 5.570, b = 3.107, c = 6.393 Å), and is 7.0 Å thick, with its lowest 50% of atoms held and Si outermost. In rev-vdW-DF2 it had the lowest surface energy of 38 endings of 9 low-index faces that aren't polar, each in its smallest cell, at chemical potentials midway between those of the film's equilibria with its two neighbouring solids. In rev-vdW-DF2's tests of this slab with Cl, CO and an adatom, a finer k-mesh than the energies' moved an energy of adsorption by up to 0.02 eV (1.2%), and more held layers by 0.05 eV (3.8%), where the percentages are of those energies' mean size. The film is taken to be this form of the crystal, though it may grow in another, or be amorphous.", "method": "Plane-wave PAW DFT in our DFT code. rev-vdW-DF2 made the structures and vibrations, from starts that learned potentials proposed, and r²SCAN+rVV10, optB88-vdW and RPBE are single points on those structures. optB88-vdW is close kin to rev-vdW-DF2, so their agreement shows little, and RPBE has no dispersion, so it binds large fragments too weakly. A star marks what is adsorbed. Each fragment is alone in its cell on a clean face, where a film that grows is crowded and rough. Energies are electronic, with no zero-point energy unless they say so. The slab is Rh48Si48, with its lowest 48 atoms held, in a cell of 1.58 nm² by 25 Å, with a dipole correction. Its k-mesh is 2×2 shifted for structures and 2×2 shifted for energies, which are extrapolated from a Gaussian smearing of 0.2 eV. Each energy had a search for lower electronic states. rev-vdW-DF2's also tested for a magnet, and the other methods have spin only where it found one. Wavenumbers are with the slab held still, so by the reduced mass the stretch of a bond to one of its atoms is too low, by up to about half where that atom is much the lighter. Reactants and products are each at their lowest found, and apart, from runs that aren't among those timed here. For a metal complex that any cycle doses, a whole silane, H2, O2, O3 and N2O, that is only among the forms in which it lands from the gas. Free molecules and solids were relaxed in rev-vdW-DF2 too, in cells and meshes of their own, and each method has one cutoff for them and the slab. Atoms count as bonded within 1.22 times the sum of their covalent radii plus 0.1 Å, and hollows of different stacking aren't told apart.", "search": "The learned potential PET-MAD began 18 scans and 40 guesses with the bonds half made, and refined the lowest, which it also tried at 24 other places. Another learned potential climbed from 32 copies of the lowest tops. DFT tried 3 of the lowest paths, and a lower one may exist. Moves between sites and conformers are taken to be faster than the step. One calculator jumped between all these structures, which is the likely cause of any warning on its trajectory's energy.", "known_errors": ["Against 15 barriers of small molecules on Ru, Rh, Ir and NiAl, derived from measurements (three are those of functionals that match molecular beams, one of them RPBE), the mean absolute error was 0.41 eV (46% of the mean size) in rev-vdW-DF2, 0.50 (55%) in r²SCAN+rVV10, 0.35 (39%) in optB88-vdW and 0.16 (18%) in RPBE. On average rev-vdW-DF2 put the 7 from the gas 0.56 eV (77%) too low, the 5 splittings on the surface 0.29 eV (31%) too low and the 3 recombinations 0.28 eV (22%) too high. In rev-vdW-DF2, 29 differences between them of over 0.2 eV (0.87 on average) were 58% off, and 86% had the right sign. So rev-vdW-DF2 missed our pass mark (0.2 eV and 25%, with differences under 50% off and 85% right in sign). RPBE met it. Trends between faces are barely tested. No measured case had a halogen, a precursor or a large ligand, or was on Mo or a silicide.", "A random 162 steps were searched again on PET-MAD alone, about three times as hard and from another seed. In rev-vdW-DF2 its top was over 0.1 eV lower (about 14% of a typical barrier) in 24, and that much higher in 11. Only 10 of the lower ones were converged saddles that lead to the products, and those were at most 0.5 eV lower.", "As a test of the program alone, VASP made r²SCAN+rVV10 single points on the same structures for 1099 steps of smaller fragments without spin. Its barriers differed from our DFT code's by a mean 0.004 eV (0.6% of their mean size), and by at most 0.03."], "outcome": "The top is a saddle that was converged on DFT's forces, with a negative curvature along its mode. DFT relaxations from its two sides gave the structures before and after it. Those could stop at 0.05 eV/Å, so either may be a shelf and no true minimum.", "top_above_the_reactants_eV": {"r²SCAN+rVV10": 0.23, "RPBE": 0.21}, "top_above_the_free_molecule_eV": {"r²SCAN+rVV10": -0.66, "optB88-vdW": -0.82, "RPBE": 0.45, "signs": "differ, but only by RPBE's"}, "reaction_energy_eV": {"rev-vdW-DF2": -1.49, "r²SCAN+rVV10": -1.58, "optB88-vdW": -1.43, "RPBE": -1.04, "range": "0.54 eV, 39% of their mean size (0.15 eV without RPBE)", "signs": "agree"}, "rates": {"about": "By transition-state theory, at kT/h over the highest in free energy of the top and the two sides, with no tunnelling, diffusion or count of equivalent paths. Where two fragments meet, a constant is per site, and is to be multiplied by both coverages. The adsorbate's atoms vibrate harmonically on a rigid slab, with imaginary modes and those under 50 cm⁻¹ raised to that, which understates the entropy of what is loosely bound.", "°C": [200, 300, 400], "forward": {"rev-vdW-DF2_zero_point_change_to_the_top_eV": -0.02, "rev-vdW-DF2_prefactor_over_the_top_at_300_°C_per_s": "2.7e+12", "log10_rate_constant_per_s": {"rev-vdW-DF2": [11.2, 11.5, 11.6], "r²SCAN+rVV10": [10.1, 10.6, 10.8], "optB88-vdW": [11.2, 11.4, 11.6], "RPBE": [10.3, 10.7, 11.0], "range": [1.1, 0.9, 0.8], "range_without_RPBE": [1.1, 0.9, 0.8]}}, "backward": {"rev-vdW-DF2_zero_point_change_to_the_top_eV": -0.01, "rev-vdW-DF2_prefactor_over_the_top_at_300_°C_per_s": "6.0e+12", "log10_rate_constant_per_s": {"rev-vdW-DF2": [-4.3, -1.3, 0.8], "r²SCAN+rVV10": [-6.3, -3.0, -0.6], "optB88-vdW": [-3.7, -0.8, 1.2], "RPBE": [-0.5, 1.8, 3.5], "range": [5.8, 4.8, 4.1], "range_without_RPBE": [2.6, 2.2, 1.8]}}, "from_the_gas": {"about": "Of an ideal gas that is trapped at every collision, and then either leaves or takes this step, on 15 sites a nm².", "collisions_per_site_and_s_at_10_Pa": [4300.0, 3900.0, 3600.0], "log10_chance_per_collision": {"rev-vdW-DF2": [0.0, 0.0, 0.0], "r²SCAN+rVV10": [0.0, 0.0, -0.2], "optB88-vdW": [0.0, 0.0, 0.0], "RPBE": [-9.8, -8.7, -8.0], "range": [9.8, 8.7, 8.0], "range_without_RPBE": [0.0, 0.0, 0.2]}}}, "in_rev-vdW-DF2": {"apart": {"SiCl2I2*": "I to 1 Si; I to 2 Rh", "SiCl2I*": "Si to 2 Rh; I to 1 Si", "I*": "I to 2 Rh and 1 Si"}, "along_the_path": {"before": {"eV_against_the_top_on_the_structures_mesh": -0.04, "parting_Si2–I5_Å": 2.53, "bonded": "I to 1 Rh"}, "top": {"eV_against_the_top_on_the_structures_mesh": 0.0, "parting_Si2–I5_Å": 2.72, "bonded": "I to 1 Si; I to 2 Rh"}, "after": {"eV_against_the_top_on_the_structures_mesh": -0.29, "parting_Si2–I5_Å": 3.44, "bonded": "Cl to 1 Si; I to 1 Si; I to 2 Rh and 1 Si"}}, "at_the_top": {"bonds_to_the_slab_Å": {"I4–Si(s)": [2.93], "I5–Rh(s)": [2.78, 2.98]}, "own_bonds_Å": {"Cl1–Si2": 2.13, "Si2–Cl3": 2.08, "Si2–I4": 2.58, "Si2–I5": 2.72}, "bader_charge_e": -0.19, "bader_charges_e": {"Cl1": -0.7, "Si2": 1.63, "Cl3": -0.71, "I4": -0.31, "I5": -0.11}, "work_function_eV": {"clean": 4.84, "with_it": 4.8}, "d_band_centre_of_the_bonded_atoms_when_clean_eV": -2.06, "largest_move_of_a_slab_atom_Å": 0.11, "wavenumbers_cm-1": "36i 20 28 37 48 59 73 84 97 103 121 180 296 419 503", "structure_Å": "Cl1 0.00 0.00 2.91; Si2 -0.43 1.98 3.57; Cl3 -0.50 1.84 5.65; I4 1.68 3.34 2.97; I5 -2.25 3.09 1.88; Si(s) 1.14 3.48 0.10; Rh(s) -2.98 4.28 -0.75; Rh(s) -0.92 2.33 -0.43"}}, "notes": ["SiCl2I2* is taken as it lands from the gas, with no full bond from its Si to the slab. A form with one may be much lower, and may be the one in which it lands on another face.", "In RPBE the reactant lies above the free molecule at this structure, so that method's rates here mean little."], "run_times": ["a search for a fragment's poses with the learned potential PET-MAD (101 atoms): 584 s on 16 vCPUs (AMD EPYC).", "a search for a step's saddles with the learned potential PET-MAD (101 atoms): 1,550 s on 16 vCPUs (AMD EPYC).", "rev-vdW-DF2 search for a saddle and its ends in our DFT code, with the learned potential PET-MAD choosing the steps, 2 runs (101 atoms): 642 to 920 s each on 16 vCPUs (AMD EPYC, Intel Xeon).", "rev-vdW-DF2 relaxation of a slab in our DFT code (96 atoms): 34 s on 16 vCPUs (AMD EPYC).", "rev-vdW-DF2 single point on a slab in our DFT code, with a search for lower electronic states, 3 runs (96 to 101 atoms): 30 to 710 s each on 16 vCPUs (AMD EPYC, Intel Xeon).", "r²SCAN+rVV10 single point on a slab in our DFT code, with a search for lower electronic states, 2 runs (96 to 101 atoms): 138 to 187 s each on 16 vCPUs (AMD EPYC).", "optB88-vdW single point on a slab in our DFT code, with a search for lower electronic states, 2 runs (96 to 101 atoms): 26 to 103 s each on 16 vCPUs (AMD EPYC, Intel Xeon).", "RPBE single point on a slab in our DFT code, with a search for lower electronic states, 2 runs (96 to 101 atoms): 19 to 85 s each on 16 vCPUs (AMD EPYC).", "searches for saddles and their ends with a learned potential, and not DFT (101 atoms): 16 s on one shared H100.", "rev-vdW-DF2 force constants of an adsorbate by finite differences in our DFT code (101 atoms): 560 s on 16 vCPUs (AMD EPYC)."]}